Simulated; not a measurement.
{"material": "amorphous Ta₅₉Ge₄₁ oxide", "family": "optical oxide films and glasses", "design": {"base": "Ta", "second": "Ge", "second_percent": 41, "third": null, "third_percent": 0, "fourth": null, "fourth_percent": 0}, "nominal_atomic_percent": {"Ge": 12.44, "O": 69.65, "Ta": 17.91}, "method": "One cell of this glass, which learned potentials quenched from the melt and DFT then relaxed. One cell's values scatter about the glass's. Springs kept the hot anions from pairing. So fast a quench leaves more disorder than a real glass has, and the composition may really crystallise or unmix. VASP then calculated the cells in r²SCAN+rVV10 at one k-point, without spin. A cell counts as relaxed if no force is over 0.15 eV/Å. A learned potential proposes how the ions follow a strain or a field, and directions in which it slides are pinned. That can leave one cell's modulus a fifth too high. The moduli are Voigt's averages, an upper bound. Neighbours are counted within 1.32 times the cation's usual distance to its three nearest anions, and their means are over the cations. The mean bond length averages each kind of bond's median. The formation energy is from the elements' crystals and molecules, whose runs had their own cutoff and k-meshes, with no correction. The electrons' responses are plain r²SCAN's. The spectrum is of independent electrons on a finer mesh, with the empty bands raised by HSE06's shift. Tauc's line is fitted where α is 30,000 to 200,000 per cm, and no gap is given where it ends well below the cells' lowest transitions. The index is at 633 nm, from ε∞ in a finite field, with that spectrum's dispersion.", "check_against_measurements": {"summary": "Against measurements on dense films and bulk glasses of oxides and oxynitrides, this method's mean error, and its root-mean-square error in a change, were: density 1% low and 5% (45 cases); Young's modulus 18% low and 21% (29 cases); index 1% high and 3% (34 cases); dielectric constant κ 3% low and 37% (76 cases); Tauc gap 13% low and 23% (31 cases, and 1 with no value). Over amorphous materials of all sorts, they were 1% high and 2% for 50 bond lengths, and 1% high and 13% for 53 coordination numbers. No formation energy or thermal conductivity was compared.", "properties": {"density": {"bar": "met", "least_change_taken_as_resolved": "12%"}, "Young's modulus": {"bar": "missed, with an error in a change of 21% (23% among films), against a bar of 11% and 64% for predicting no change", "least_change_taken_as_resolved": "26%"}, "refractive index": {"bar": "missed, with an error in a change of 4.1% among films, against a bar of 3.5% and 19% for predicting no change", "least_change_taken_as_resolved": "7%"}, "dielectric constant κ": {"bar": "missed, with an error in a change of 37% (45% among films), against a bar of 15% and 90% for predicting no change", "least_change_taken_as_resolved": "57%"}, "Tauc gap": {"bar": "missed, with an error in a change of 23%, against a bar of 9% and 39% for predicting no change", "least_change_taken_as_resolved": "26%"}, "mean bond length": {"bar": "missed, with an error in a change of 2.7% among films, against a bar of 2% and 22% for predicting no change", "least_change_taken_as_resolved": "4%"}, "mean coordination number": {"bar": "missed, with an error in a change of 13% (15% among films), against a bar of 10% and 69% for predicting no change", "least_change_taken_as_resolved": "17%"}}}, "atoms_in_the_cell": {"Ge": 13, "O": 71, "Ta": 18}, "density_g_per_cm3": 6.108, "youngs_modulus_gpa": 67.357, "mean_coordination": 4.968, "mean_bond_length_angstrom": 1.874, "formation_energy_ev_per_atom": -2.517, "static_dielectric_constant": 14.336, "refractive_index": 1.932, "tauc_gap_ev": 4.906, "bulk_modulus_gpa": 46.248, "shear_modulus_gpa": 26.787, "electronic_dielectric_constant": 3.609, "hse06_gap_between_levels_at_gamma_ev": 4.675, "failures": [], "structure_from_the_learned_potential": {"cubic_cell_side_angstrom": 11.381, "positions_angstrom": {"Ge": [[2.852, 4.506, 10.794], [6.953, 6.575, 8.156], [10.63, 6.105, 0.324], [9.546, 9.014, 0.561], [5.127, 5.701, 0.999], [1.307, 6.801, 9.715], [5.98, 9.962, 10.207], [4.333, 6.692, 5.024], [7.627, 1.141, 11.234], [8.421, 1.819, 2.905], [4.035, 2.247, 9.16], [8.17, 0.536, 5.852], [10.292, 4.374, 8.743]], "O": [[10.533, 2.413, 11.136], [4.775, 9.459, 6.833], [2.836, 7.681, 9.424], [7.049, 2.66, 3.49], [1.237, 0.799, 9.984], [8.165, 9.575, 1.461], [0.727, 7.13, 11.318], [10.22, 5.257, 7.231], [8.08, 6.223, 9.406], [4.069, 6.577, 6.761], [8.746, 3.679, 9.103], [5.497, 4.283, 1.942], [4.211, 3.727, 10.026], [3.797, 0.985, 10.305], [0.374, 7.581, 8.451], [2.119, 10.15, 0.345], [10.031, 2.462, 2.589], [10.821, 5.516, 9.965], [4.34, 9.848, 9.537], [3.169, 7.709, 4.263], [1.11, 2.728, 2.97], [0.673, 6.981, 5.042], [10.877, 10.628, 9.114], [5.508, 7.068, 1.976], [5.74, 7.774, 4.924], [5.981, 8.862, 0.16], [8.958, 0.414, 10.266], [2.824, 2.234, 7.903], [1.942, 1.727, 5.244], [7.267, 2.827, 11.074], [6.228, 0.182, 10.907], [1.974, 5.185, 9.46], [7.639, 7.224, 6.705], [0.11, 3.109, 8.495], [3.444, 5.703, 0.532], [10.795, 10.307, 0.693], [6.135, 5.486, 10.991], [6.479, 4.894, 7.724], [7.683, 2.194, 6.273], [7.067, 9.882, 8.852], [11.092, 1.843, 6.149], [1.078, 9.151, 3.095], [5.577, 7.47, 8.709], [4.15, 2.38, 3.433], [9.879, 7.443, 1.212], [0.224, 0.233, 3.518], [7.062, 10.622, 5.43], [5.612, 9.812, 3.138], [0.385, 9.786, 5.896], [6.827, 5.126, 4.575], [9.434, 6.3, 4.838], [9.818, 8.976, 7.538], [0.565, 0.978, 1.068], [7.729, 7.784, 3.273], [2.737, 0.16, 2.546], [5.582, 2.057, 8.356], [8.976, 5.135, 0.427], [1.931, 10.208, 8.534], [1.274, 4.4, 6.326], [2.241, 8.444, 6.806], [9.132, 8.944, 10.273], [9.129, 0.981, 4.381], [4.251, 5.21, 4.16], [1.91, 3.302, 0.253], [4.935, 0.559, 5.114], [11.336, 4.873, 1.384], [5.112, 3.284, 5.745], [8.899, 0.105, 7.334], [3.202, 10.282, 4.774], [10.769, 3.924, 4.559], [8.061, 0.846, 1.533]], "Ta": [[2.701, 10.845, 10.113], [10.959, 0.593, 10.778], [6.322, 3.172, 7.055], [7.597, 6.76, 4.842], [8.974, 10.113, 8.718], [1.127, 10.698, 2.033], [0.404, 9.318, 7.723], [3.274, 0.879, 4.225], [10.984, 5.463, 5.527], [5.438, 3.747, 3.732], [0.337, 3.048, 1.261], [7.781, 4.642, 10.553], [1.208, 2.726, 7.003], [5.231, 10.037, 5.107], [1.644, 8.62, 4.894], [11.222, 1.953, 4.223], [6.563, 8.683, 2.016], [3.914, 8.091, 7.932]]}}, "structure_relaxed_by_dft": {"cubic_cell_side_angstrom": 11.321, "positions_angstrom": {"Ge": [[2.85, 4.451, 10.736], [6.797, 6.619, 8.199], [10.44, 5.985, 0.272], [9.461, 8.922, 0.529], [5.03, 5.709, 1.134], [1.268, 6.73, 9.65], [5.998, 9.761, 10.099], [4.359, 6.724, 5.123], [7.562, 1.074, 11.117], [8.41, 1.823, 2.856], [4.106, 2.256, 9.07], [8.224, 0.619, 5.819], [10.059, 4.263, 8.62]], "O": [[10.446, 2.359, 11.041], [4.701, 9.536, 6.807], [2.787, 7.619, 9.463], [7.058, 2.628, 3.526], [1.232, 0.787, 9.836], [8.103, 9.575, 1.407], [0.55, 7.066, 11.193], [10.054, 5.173, 7.13], [7.972, 6.208, 9.418], [4.154, 6.7, 6.863], [8.395, 3.654, 8.798], [5.512, 4.335, 2.079], [4.241, 3.743, 9.943], [3.831, 1.005, 10.232], [0.362, 7.432, 8.324], [2.132, 10.075, 0.295], [10.028, 2.455, 2.546], [10.591, 5.341, 9.882], [4.33, 9.796, 9.481], [3.19, 7.637, 4.238], [1.178, 2.657, 2.903], [0.714, 6.952, 5.014], [10.882, 10.466, 9.026], [5.381, 7.111, 2.074], [5.731, 7.858, 4.923], [5.984, 8.681, 0.129], [8.917, 0.362, 10.148], [2.841, 2.215, 7.864], [1.886, 1.778, 5.239], [7.147, 2.751, 10.916], [6.209, 0.037, 10.856], [1.9, 5.097, 9.427], [7.551, 7.182, 6.738], [11.269, 2.988, 8.451], [3.361, 5.621, 0.61], [10.739, 10.199, 0.648], [6.011, 5.497, 11.028], [6.224, 4.961, 7.868], [7.944, 2.291, 6.297], [7.059, 9.831, 8.712], [11.001, 1.834, 6.103], [1.074, 9.034, 2.993], [5.536, 7.651, 8.799], [4.101, 2.455, 3.512], [9.658, 7.316, 1.163], [0.314, 0.213, 3.488], [7.017, 10.709, 5.421], [5.569, 9.88, 3.105], [0.406, 9.753, 5.819], [6.861, 5.2, 4.548], [9.432, 6.346, 4.815], [9.792, 8.848, 7.405], [0.556, 0.928, 1.002], [7.706, 7.843, 3.262], [2.779, 0.145, 2.448], [5.695, 2.017, 8.347], [8.81, 4.97, 0.44], [2.051, 10.042, 8.444], [1.231, 4.395, 6.414], [2.213, 8.356, 6.744], [9.073, 8.851, 10.17], [9.149, 0.95, 4.299], [4.271, 5.163, 4.397], [1.918, 3.196, 0.188], [4.804, 0.609, 5.09], [11.239, 4.805, 1.325], [5.483, 3.245, 5.842], [8.967, 0.078, 7.26], [3.126, 10.222, 4.719], [10.819, 3.936, 4.47], [8.054, 0.868, 1.474]], "Ta": [[2.699, 10.837, 10.036], [10.886, 0.539, 10.665], [6.626, 3.223, 7.259], [7.607, 6.823, 4.851], [8.963, 9.993, 8.594], [1.151, 10.616, 1.973], [0.444, 9.195, 7.624], [3.183, 0.924, 4.15], [10.963, 5.453, 5.493], [5.469, 3.74, 3.881], [0.343, 2.99, 1.212], [7.577, 4.617, 10.494], [1.173, 2.696, 7.028], [5.217, 10.053, 5.085], [1.683, 8.617, 4.792], [11.204, 1.946, 4.192], [6.504, 8.69, 2.024], [3.815, 8.244, 7.99]]}}, "run_times": ["melt and quench on the learned potential PET-MAD-S 1.6 (with VASP's single points, to correct its pressure), 6 runs (99 to 102 atoms): 7,364 to 14,751 s each on 4 vCPUs (AMD EPYC, Intel Xeon).", "r²SCAN+rVV10 relaxation in VASP, 6 runs (99 to 102 atoms): 815 to 3,413 s each on 16 vCPUs (AMD EPYC, Intel Xeon).", "r²SCAN response to a field in VASP, 4 runs (99 to 102 atoms): 3,053 to 3,814 s each on 16 vCPUs (AMD EPYC, Intel Xeon).", "r²SCAN response to a field in VASP (again, by damped steps, as the Born charges had missed their sum rule), 2 runs (99 atoms): 4,432 to 5,029 s each on 16 vCPUs (AMD EPYC).", "r²SCAN+rVV10 force constants in VASP, 4 runs (99 to 102 atoms): 1,344 to 2,083 s each on 16 vCPUs (AMD EPYC, Intel Xeon).", "r²SCAN+rVV10 elastic constants in VASP, 6 runs (99 to 102 atoms): 1,736 to 2,573 s each on 16 vCPUs (AMD EPYC, Intel Xeon).", "HSE06 levels in VASP, 4 runs (99 to 102 atoms): 267 to 414 s each on 16 vCPUs (AMD EPYC).", "r²SCAN optical spectrum in VASP, 4 runs (99 to 102 atoms): 543 to 888 s each on 16 vCPUs (AMD EPYC, Intel Xeon)."]}